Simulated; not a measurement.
{"formula": "La4GePSe2", "space_group": "P2/m", "property": "electric field gradients and quadrupole couplings", "method": {"name": "r²SCAN+rVV10", "program": "dft", "known_error": "In our tests on 74 crystals, 83 quadrupole couplings of various elements lay typically 10% from the measured ones, and within 25% four times in five, though small ones can be far off."}, "notes": ["The gradients are for atoms at rest. Vzz is the tensor's principal value of largest size. A coupling is the size of eQVzz/h, for the isotope's tabulated quadrupole moment Q (Stone, IAEA, INDC(NDS)-0833, 2021). A site's number counts its element's sites in the structure's order."], "caution": "Some of these results are doubtful; see the notes after them.", "values": {"sites": {"La1": {"Vzz_1e21_V_per_m2": -2.0, "asymmetry": 0.24, "Vzz_axis": "along its bonds to Ge and Se", "isotope": "139La", "quadrupole_coupling_size_MHz": 9.94, "highest_NQR_line_MHz": 2.12}, "La2": {"Vzz_1e21_V_per_m2": 2.06, "asymmetry": 0.43, "Vzz_axis": "along its bonds to P and Se", "isotope": "139La", "quadrupole_coupling_size_MHz": 10.3, "highest_NQR_line_MHz": 2.16}, "Ge": {"Vzz_1e21_V_per_m2": 0.86, "asymmetry": 0.28, "isotope": "73Ge", "quadrupole_coupling_size_MHz": 4.06, "highest_NQR_line_MHz": 0.672}, "P": {"Vzz_1e21_V_per_m2": 0.64, "asymmetry": 0.61}, "Se1": {"Vzz_1e21_V_per_m2": -1.99, "asymmetry": 0.25}, "Se2": {"Vzz_1e21_V_per_m2": -1.75, "asymmetry": 0.15}}}, "structure": {"cell": {"a": 7.492, "b": 4.331, "c": 7.529, "beta": 109.44}, "sites": [["La", "2m", 0.2558, 0, 0.7641], ["La", "2n", 0.2478, 0.5, 0.239], ["Ge", "1a", 0, 0, 0], ["P", "1e", 0.5, 0.5, 0], ["Se", "1f", 0, 0.5, 0.5], ["Se", "1g", 0.5, 0, 0.5]], "relaxed_in": "r²SCAN+rVV10", "starting_structure": "a calculated one from the Alexandria database"}, "ground_state": {"method": "r²SCAN+rVV10", "program": "dft", "energy_above_hull_meV_per_atom": 0, "magnetic_order": "none"}, "notes_on_the_results": {"notes": ["At Ge, P, Se1 and Se2, a coarser mesh of k-points may change the gradient by up to a quarter, or by 0.04 × 10²¹ V/m² where it is small."]}, "run_times": {"this_property": ["r²SCAN+rVV10 single point with electric field gradients, 2 runs (8 atoms): 22 s (864 k-points) and 35 s (1,760 k-points) on 16 vCPUs (AMD EPYC)."]}}